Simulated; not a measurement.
{"formula": "Ba4In2Te2S5", "space_group": "P4/mbm", "property": "surface energy and band edges", "of": {"face": "(1 0 1)", "termination": "half a plane of S, with S at 0.26 Å and BaInS at 1.04 Å beneath it as cut"}, "method": {"name": "r²SCAN+rVV10 on a slab, with HSE06 for the band edges that are marked so", "program": "dft", "known_error": "In our tests on ten faces, ionisation energies were on average 0.4 eV off in HSE06 and 0.8 in r²SCAN, and up to 1.1 and 1.7 too low (MgO), and seven faces' affinities 0.3 and 0.4 eV off on average, and up to 0.9 and 1.2; the surface energy is untested."}, "notes": ["The band edges are the crystal's own, and leave out the face's states in the gap.", "The cut leaves half of one plane on each side, and a face that ends in a whole plane can have very different values.", "The cut breaks 11.2 Ba–S (3.08 to 3.40 Å), 3.4 Ba–Te (3.89 Å) and 1.7 In–Te (2.82 Å) bonds per nm², for the two new faces together.", "The slab is bare and stoichiometric. A learned potential (PET-OMat) chose its cut and starting positions, from which r²SCAN+rVV10 relaxed it, with its middle held. A reconstruction may have been missed.", "The remaining notes are on the crystal's structure and ground state.", "The gap in r²SCAN+rVV10 is typically 20 to 30% too narrow, by our tests.", "With spin–orbit coupling a gap in r²SCAN+rVV10 is usually too narrow, so it needn't be nearer the real one than the gap without."], "structure": {"cell": {"a": 8.37, "c": 11.042}, "sites": [["Ba", "4e", 0, 0, 0.2815], ["Ba", "4g", 0.1576, 0.6576, 0], ["In", "4f", 0, 0.5, 0.3396], ["Te", "4h", 0.185, 0.685, 0.5], ["S", "2a", 0, 0, 0], ["S", "8k", 0.3433, 0.8433, 0.1952]], "relaxed_in": "r²SCAN+rVV10", "starting_structure": "a calculated one from the Materials Project", "slab": {"atoms": 156, "thickness_A": 20.0, "surface_cell": {"a": 13.86, "b": 16.74, "gamma": 90.0}}}, "values": {"surface_energy_J_per_m2": 0.7, "ionisation_energy_eV": 5.31, "electron_affinity_eV": 2.92, "ionisation_energy_hse06_eV": 5.57, "electron_affinity_hse06_eV": 2.67, "gap_at_face_eV": 1.78, "filled_surface_states_above_valence_top_eV": 0.61, "tensile_surface_stress_averaged_over_directions_N_per_m": 0.3, "outer_atoms_move_out_from_slab_middle_A": {"S": -0.1}}, "ground_state": {"method": "r²SCAN+rVV10", "program": "dft", "energy_above_hull_meV_per_atom": 0, "magnetic_order": "none"}, "notes_on_the_results": {"notes": ["The values leave out spin–orbit coupling, which takes the crystal's gap from 2.39 to 2.28 eV, and can move both band edges.", "Another cut of this face gives 0.73 J/m²."]}, "run_times": {"this_property": ["The learned potential PET-OMat, first guess at the structure, which DFT may not use (26 atoms): 13 s on 4 vCPUs (AMD EPYC).", "The learned potential PET-OMat, screening and relaxations of candidate slabs, 3 runs (at most 128 atoms): from 65 s (1 face) to 8.2 min (13 faces) on 16 vCPUs, summing to 11 min.", "r²SCAN+rVV10 relaxation in a fixed cell, 10 runs (cell with vacuum): from 20 s (26 atoms, 4 k-points, 5 steps) to 2.3 min (156 atoms, 2 k-points, 5 steps) on 16 vCPUs (AMD EPYC), summing to 11 min.", "r²SCAN+rVV10 single point, 15 runs: from 12 s (26 atoms, 9 k-points, cell with vacuum) to 2.9 min (156 atoms, 4 k-points, cell with vacuum) on 16 vCPUs, summing to 12 min.", "r²SCAN+rVV10 single point, 4 runs (26 atoms): from 20 s (18 k-points) to 26 s (24 k-points) on 4 vCPUs (AMD EPYC), summing to 91 s.", "r²SCAN+rVV10 single point with band energies, 5 runs (cell with vacuum): from 55 s (52 atoms, 9 k-points, bands at 16 k-points) to 8.4 min (156 atoms, 4 k-points, bands at 14 k-points) on 16 vCPUs (AMD EPYC), summing to 18 min.", "r²SCAN+rVV10 single point with band energies, 2 runs (26 atoms, bands at 1 k-point): 17 s (8 k-points) and 20 s (18 k-points) on 4 vCPUs (AMD EPYC).", "HSE06 single point with band energies (26 atoms, 18 k-points, bands at 2 k-points): 32 s on 32 vCPUs (AMD EPYC).", "HSE06 single point, 5 runs (cell with vacuum): from 52 s (26 atoms, 4 k-points) to 2.3 min (104 atoms, 1 k-point) on 16 vCPUs (AMD EPYC), summing to 8.2 min.", "Together these used 16 vCPU-hours.", "These runs were for 5 cuts of its faces together."]}}